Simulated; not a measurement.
{"material": "amorphous Ge₂₁Te₇₉", "nominal_atomic_percent": {"Ge": 21.0, "Te": 79.0}, "how_its_cells_were_made": "A learned potential (a NEP) cooled 6 melts of about 100 atoms (starting temperature 1200 K) at 0.7 K/ps, under 0.3 GPa, and another, PET-MAD, annealed them. VASP, in r²SCAN+rVV10 without spin, then relaxed each glass's atoms and volume at 0 K. The melts were cooled under a load, which was chosen to bring six trial glasses near their measured densities. So fast a quench leaves more disorder than a real glass has, and the composition may really crystallise or unmix.", "cell": "Number 5 of 6. One cell's values scatter about the glass's.", "atoms_in_the_cell": {"Ge": 21, "Te": 79}, "structure": {"method": "A learned potential's quench, last relaxed in r²SCAN+rVV10 by our DFT code.", "cubic_cell_side_angstrom": 15.168, "positions_angstrom": {"Ge": [[6.54, 13.03, 2.52], [0.25, 6.87, 4.22], [6.63, 0.89, 0.34], [6.41, 5.47, 8.47], [8.24, 12.75, 10.23], [9.45, 4.55, 6.76], [3.74, 0.41, 2.77], [14.9, 0.45, 3.84], [5.97, 13.84, 4.89], [5.84, 8.88, 10.38], [12.55, 12.94, 3.23], [6.49, 12.78, 7.07], [6.01, 9.13, 6.23], [6.04, 1.84, 7.15], [5.09, 9.53, 2.55], [13.88, 15.03, 11.23], [3.25, 3.13, 8.29], [13.29, 7.17, 11.03], [1.93, 3.54, 3.84], [5.42, 2.81, 11.81], [6.13, 11.39, 10.36]], "Te": [[5.32, 0.69, 10.3], [9.44, 7.11, 0.89], [2.71, 11.07, 12.18], [11.13, 5.16, 13.65], [7.46, 7.35, 4.96], [3.74, 2.13, 13.73], [11.91, 3.64, 6.7], [1.13, 4.75, 7.55], [13.63, 12.65, 14.94], [7.21, 7.0, 11.52], [8.32, 4.27, 4.39], [9.72, 12.05, 13.82], [13.74, 10.93, 12.74], [13.41, 9.49, 9.84], [0.95, 9.34, 9.14], [9.77, 9.16, 10.52], [1.16, 13.95, 8.24], [1.39, 2.65, 10.62], [10.07, 2.51, 3.18], [8.11, 14.45, 8.25], [9.36, 7.12, 7.25], [7.98, 13.9, 12.63], [12.43, 7.64, 13.46], [10.42, 9.98, 4.18], [12.37, 3.75, 11.58], [0.77, 9.16, 3.1], [7.39, 10.64, 2.03], [8.45, 3.04, 14.98], [5.62, 2.34, 2.56], [1.46, 1.4, 1.95], [13.23, 6.89, 5.74], [11.26, 15.14, 11.41], [12.12, 14.77, 8.1], [15.12, 12.77, 10.63], [10.6, 11.72, 9.99], [13.2, 2.25, 14.34], [5.23, 6.98, 2.91], [11.13, 0.4, 14.17], [5.37, 8.09, 14.16], [15.14, 0.44, 13.45], [5.21, 12.27, 12.67], [2.41, 6.22, 5.55], [0.95, 12.58, 1.09], [7.16, 5.48, 0.94], [7.9, 10.61, 7.19], [0.08, 12.85, 3.86], [0.53, 6.1, 11.06], [0.67, 5.11, 13.61], [7.35, 0.89, 4.89], [4.11, 3.94, 0.62], [11.7, 5.68, 9.67], [12.74, 0.17, 2.21], [0.27, 2.37, 5.73], [11.09, 1.16, 5.91], [4.61, 8.03, 8.2], [8.58, 9.7, 13.05], [12.04, 10.99, 1.56], [3.51, 14.7, 5.19], [4.36, 4.75, 10.28], [4.24, 10.48, 4.83], [10.77, 12.53, 5.11], [12.93, 9.61, 5.75], [8.47, 14.51, 1.61], [1.82, 7.35, 14.81], [8.12, 3.06, 8.52], [0.65, 10.02, 6.51], [4.41, 12.28, 8.58], [14.25, 1.6, 9.27], [2.72, 0.15, 11.07], [3.62, 9.96, 0.44], [5.12, 4.27, 6.31], [0.28, 5.08, 2.34], [14.66, 8.46, 0.75], [14.17, 12.85, 6.95], [7.95, 3.35, 12.27], [3.68, 8.47, 11.96], [4.34, 13.61, 1.16], [11.18, 6.61, 3.05], [12.39, 4.18, 2.62]]}}, "density": {"method": "The volume that VASP's r²SCAN+rVV10 gave after the learned potential's quench.", "known_error": "It was about 4% under the measured density in 32 chalcogenide glasses and films.", "g_per_cm3": 5.52}, "thermal_conductivity": {"method": "Calculated by the harmonic theory of Allen and Feldman, in r²SCAN+rVV10 without spin, by our plane-wave PAW DFT code. That relaxed the cell's atoms again at its volume, to 0.003 eV/Å, and found its force constants by perturbation theory, at 300 eV and Γ. They were interpolated to 4×4×4 wavevectors, with the long-ranged forces of the Born charges. A mode's diffusivity sums its couplings to the others by the heat flux, and we gave that sum's delta function a Gaussian's standard deviation of 0.27 meV, which is four spacings of the lower half of the modes. The modes have Bose–Einstein statistics, and the structure is frozen at every temperature. Anharmonicity, the long free paths of sound waves, any electrons' heat and a film's interfaces are left out.", "known_error": "It usually reads low, and it failed its check on changes. For about 35 chalcogenide glasses and films at room temperature, it gave a median of about 0.75 of the measured value, and 0.6 to 1.15 for eight in ten. Most bulk selenides read about 0.7, as did Ge₂Sb₂Te₅, the best-measured film, while one laboratory's films and two Te-rich glasses mostly read high. It followed the changes among bulk Ge–Ga–Se glasses, but among like tellurides it did worse than assuming none. Other temperatures are unchecked, and many such glasses soften or crystallise below 600 K.", "at_300_k_w_per_m_k": 0.125, "along_x_y_and_z_at_300_k_w_per_m_k": [0.108, 0.131, 0.135], "by_temperature_w_per_m_k": {"100 K": 0.119, "150 K": 0.122, "200 K": 0.123, "250 K": 0.124, "300 K": 0.125, "400 K": 0.125, "500 K": 0.125, "600 K": 0.125}}, "dielectric_response": {"method": "Perturbation theory in r²SCAN+rVV10 by our DFT code, on one shifted k-point, with the ions' part from the harmonic modes at Γ. One soft mode can dominate that part in a cell.", "known_error": "These weren't checked against measurements, and defect levels in a quenched cell's gap can inflate them. In 99 chalcogenide cells the electronic constant was a median 6% above that of a method in VASP, and the static one 9%. In this cell, the program warned that the k-points may be too few for this response.", "electronic_dielectric_constant": 18.1, "static_dielectric_constant": 33.8, "mean_born_charges_e": {"Ge": 1.93, "Te": -0.51}}, "run_times": ["r²SCAN+rVV10 relaxation, perturbation theory with a field and Allen–Feldman sums in our DFT code (100 atoms): 3,146 s on 16 vCPUs (AMD EPYC)."]}